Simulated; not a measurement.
{"formula": "V5Fe4Ru", "space_group": "P4/mmm", "property": "magnetic ground state among collinear orders", "method": {"name": "r²SCAN", "program": "dft", "known_error": "On metals of V to Ni other than oxides and halides in our tests, it told rightly whether a magnet has a net moment or is an antiferromagnet in 82 of 96, made strong magnets' net moments 14% too large on average, and gave moments to 13 of 22 that have no magnetic order. Its competing phases and elements may have used any of our builds. Put on one zero, their energies agreed within 0.13 meV per atom in nine of ten, but about one magnetic run in fifty ended in another state."}, "notes": ["The moments are spins alone, and a site's is that within a sphere whose radius is about 0.4 of its atom's shortest bond.", "A label such as V1 counts that element's sites, in the structure's order.", "The polarisation is averaged over about 0.1 eV.", "Moments that are too large can reverse the polarisation's sign, as they do in iron.", "r²SCAN puts the magnetic metals Cr, Fe and Co too low in energy beside many of their compounds, so one that has been made can seem unstable, most of all where that element is among its competing phases.", "In our tests r²SCAN made most magnetic metals' net moments too large, a few by over half. A weak moment can be several times too large, and even a large one may not be real."], "caution": "Some of these results are doubtful; see the notes after them.", "values": {"magnetic_order": "ferrimagnetic", "kind_of_order_is_decided_in_this_method": true, "net_moment_μB_per_formula_unit": 2.85, "magnetisation_T": 0.26, "site_moments_μB": {"V1": -1.33, "V2": -1.3, "V3": -0.84, "Fe1": 2.44, "Fe2": 2.38, "Ru": 0.24}, "spin_polarisation_at_fermi_level_percent": 5, "list_of_orders": [{"order": "the ground state's order (spins opposed in all of the Fe1–V2 pairs at 2.54 Å, all of the Fe1–V1 pairs at 2.55 Å, all of the Fe2–V2 pairs at 2.55 Å and none of the Fe2–Fe2 pairs at 5.92 Å)", "energy_meV_per_magnetic_atom": 0}, {"order": "spins opposed in all of the Fe1–V2 pairs at 2.54 Å, all of the Fe1–V1 pairs at 2.55 Å, all of the Fe2–V2 pairs at 2.55 Å and all of the Fe2–Fe2 pairs at 5.92 Å", "energy_meV_per_magnetic_atom": 10.0}, {"order": "spins opposed in all of the Fe1–V2 pairs at 2.54 Å, all of the Fe1–V1 pairs at 2.55 Å, half of the Fe2–V2 pairs at 2.55 Å and all of the Fe2–Fe2 pairs at 5.92 Å (0.5 to 1.3 μB on V)", "energy_meV_per_magnetic_atom": 27}]}, "structure": {"cell": {"a": 2.941, "c": 14.732}, "sites": [["V", "1a", 0, 0, 0], ["V", "2g", 0, 0, 0.1987], ["V", "2g", 0, 0, 0.3956], ["Fe", "2h", 0.5, 0.5, 0.0997], ["Fe", "2h", 0.5, 0.5, 0.299], ["Ru", "1d", 0.5, 0.5, 0.5]], "relaxed_in": "r²SCAN", "starting_structure": "a calculated one from the Alexandria database"}, "ground_state": {"method": "r²SCAN", "program": "dft", "energy_above_hull_meV_per_atom": 104}, "notes_on_the_results": {"notes": ["By their coarse meshes of k-points, the list's energies can be several meV off.", "Spins are opposed in all of the Fe2–V3 pairs at 2.52 Å and in all of the Fe1–V2 pairs at 2.54 Å.", "This is the lowest state found from 81 collinear starts. The list's distances and energies, per V or Fe atom, are from rougher runs with fewer k-points, on the structure relaxed from parallel spins. Some spins of a parallel start turned over by themselves, so there is no relaxed parallel state to compare with. The list leaves out further states, from +34 up."]}}